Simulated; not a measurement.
{"property": "core-level binding energies and their shifts (XPS)", "surface": "amorphous SiO₂ with 4.1 OH per nm²", "species": "OH (hydroxyl radical), adsorbed whole. Its O is bonded to 1 Si of the surface. It donates 1 hydrogen bond. Within the slab 1 Si–O bond opened.", "structure_from": "r²SCAN+rVV10 in our DFT code relaxed it, after a search with a learned potential. It's the lowest structure found in which the adsorbate stays whole, and its reactions, which may lead lower, weren't searched for. In that functional it lies at -0.88 eV from the clean slab and the free adsorbate.", "series": ["Core levels after adsorption of OHx on amorphous SiO₂ with 4.1 OH per nm², changing the number of H", "Core levels after adsorption of the radicals CH3, NH2, OH and F on amorphous SiO₂ with 4.1 OH per nm², changing the element", "Core levels after adsorption of OH on hydroxylated amorphous oxides, changing the oxide", "Core levels after adsorption of OH on hydroxylated SiO₂, changing its form and face", "Core levels after adsorption of OH on the metals, nitrides and oxides that meet in selective deposition, changing the surface", "Core levels after adsorption of OH on amorphous SiO₂, changing how the surface is ended"], "slab": "The slab was cut from a glass that the learned potential PET-MAD-S 1.6 quenched from the melt, and that r²SCAN+rVV10 relaxed to zero stress. Its lower part is held, and the cut bonds there are capped with H or OH. That potential chose which silanols to condense, and annealed the top, and r²SCAN+rVV10 then chose among several forms. Here its cell has 61 O, 29 Si and 13 H in all, on 1.45 nm², which makes 0.69 of the added species per nm². This is one patch of 1.5 nm² of one glass, whose sites differ from each other and from other patches'. It has strained small rings, and hollows about 5 Å deep. The clean face is metastable, as a rearranged form of a slab of 101 atoms lies about 1.6 eV lower in r²SCAN+rVV10.", "definition": "A binding energy is the energy that takes one electron out of that atom's core shell, with the other electrons relaxed and the nuclei held, as in the main line of an X-ray photoelectron spectrum (XPS). It counts from the clean face's vacuum level, with the substrate's own lines held where they are on the clean face, as spectra are aligned in practice. A measured spectrum counts from the sample's Fermi level, and so lies several eV lower, so it's the distances between the lines here, the substrate's included, that compare with one. A shift is this line less the other, so that a positive one is a higher binding energy. Its initial-state part is the change in the depth of the shell's Kohn–Sham level without a hole, and its final-state part is the rest, which is negative where the hole is better screened. Satellites, multiplets and vibrations are left out.", "method": "Plane-wave PAW DFT in VASP 6.6.1, in r²SCAN, HSE06 and PBEsol, all on that one structure, with a cutoff of 450 eV, real-space projectors, Gaussian smearing of 0.05 eV, the Γ point, and the Coulomb kernel cut off across the vacuum. The PAW files are O, Si_GW and H. Each energy is the difference of two self-consistent total energies, with and without the hole (ΔSCF). The hole is spherical and has no spin, and the rest of the core is frozen. The runs are spin-polarised, with the total moment held at 1 μB. The electron leaves the slab. Our own classical correction turns the thin slab, with a hole in every cell, into a thick solid with one hole. It treats the hole as a charge in a layered dielectric (after Komsa and Pasquarello, Phys. Rev. Lett. 110, 095505, 2013), whose permittivity is the slab's own answer to a field in r²SCAN. With a hole the bands' fillings are held, with few or no empty bands, so VASP's warnings of too few bands and of their order are expected. The energy is minimised until a step gains under 3 meV, or for at most 21 steps (twice, if those still gain over 30), in PBEsol from the ground state's orbitals, and then in each other functional from the last one's. That aims at the state which grows out of the ground state, though where the hole pulls an empty level down, electrons can drift into it. Charges are Bader's, from critic2, and count the hole's own. They're only a rough guide to a shift, since a hole makes its atom's basin swell, and the border between two atoms of one element moves easily. So a species' gain of Bader electrons overstates what the hole draws from the slab, most of all where its atom is bonded to the surface. A bond here is a distance within about 0.4 Å of the sum of two covalent radii.", "scale": "The calculation gives only differences, so each functional is made to match one measured line of each element, which no shift depends on: O 1s at 539.9 eV in H2O gas (as given by Ozaki et al., 2016); Si 2p3/2 at 107.1 eV in SiH4 gas (our estimate from the 107.3 eV that Ozaki et al., 2016 give for Si 2p, which we take for the doublet's centre).", "known_errors": "Our lab check was on OH, water and small molecules on oxides, half of them on TiO₂. r²SCAN missed 14 measured shifts between two lines of one element in one sample by 0.30 eV on average, or 11% of their mean size (HSE06 by 0.31 eV and PBEsol by 0.29 eV), and by 1.1 at most, and had the right sign in 14 of the 14 of 0.2 eV or more. It missed 4 distances between lines of unlike elements by 0.34 eV on average, or 0.16% (HSE06 by 0.26 eV and PBEsol by 0.53 eV), and by 0.5 at most. That met our own marks. It had no case like this one, with such a species on this sort of substrate, so these values' errors may be larger. On the molecules by which we chose the PAW files, r²SCAN's shifts differed on average from those of all-electron PySCF, whose whole core relaxes, by 0.03 eV for O (2%; 8 molecules; 0.05 eV in the final-state part alone) and 0.18 eV for Si (7%; 6 molecules; 0.11 eV in the final-state part alone). In tests on a few insulators and semiconductors, a line moved by 0.03 eV on average and 0.16 at most with the holes twice as far apart, at the same coverage (21 holes, in PBEsol); by 0.03 eV on average and 0.10 at most with a thicker slab (9 holes, in PBEsol); by 0.01 eV on average and 0.08 at most with a finer k-mesh (15 holes, in PBEsol); by 0.03 eV on average and 0.13 at most with a cutoff of 600 eV and exact projectors (9 holes, in r²SCAN). Between our thin slabs of one compound, the distance of the substrate's own lines from each other varies by up to about 0.4 eV (0.7 in SrTiO₃). No shift of a surface species from a free molecule was checked against measurements, and such a one also has the error of the face's vacuum level. The lines are for this coverage, and include the field of the species in the other cells. In three PBEsol tests outside metals, a quarter of the coverage moved a line by 0.14 to 0.37 eV, or 14 to 27% of the species' change to the vacuum level. A line also depends on its structure: bonds 0.02 Å shorter moved one molecule's Hf 4f by 0.22 eV.", "substrate": {"about": "Its own lines are of a hole on one atom near the clean slab's middle, which is only 5 Å under its outermost atoms, moved by their initial-state shifts to the mean of that element's atoms there.", "binding_energy_eV": {"Si 2p3/2": {"r²SCAN": 108.86, "HSE06": 108.91, "PBEsol": 108.59}, "O 1s": {"r²SCAN": 538.2, "HSE06": 538.17, "PBEsol": 538.16}}, "standard_deviation_of_those_atoms'_levels_in_r²SCAN_eV": {"Si": 0.18, "O": 0.16}, "electronic_permittivity_in_the_slab's_middle_in_r²SCAN": 2.3, "change_of_the_vacuum_level_from_the_clean_face's_in_r²SCAN_eV": -0.08}, "lines": [{"line": "O 1s", "atom": "O1", "which_is": "O in OH, bonded to H, and to Si of the surface", "atoms_like_it_with_itself": 1, "bond_lengths_ang": {"H": [0.97], "surface Si": [1.6]}, "hydrogen_bonds": ["donated to O, 1.80 Å from the H"], "height_over_the_clean_face's_outermost_heavy_atom_ang": -0.4, "binding_energy_eV": {"r²SCAN": 537.8, "HSE06": 537.81, "PBEsol": 537.75}, "shifts": [{"from": "the substrate's own line", "eV": {"r²SCAN": -0.41, "HSE06": -0.36, "PBEsol": -0.41}, "initial-state_part_in_r²SCAN_eV": -1.04, "final-state_part_in_r²SCAN_eV": 0.63}, {"from": "free H2O's O bonded to 2 H", "eV": {"r²SCAN": -2.1, "HSE06": -2.09, "PBEsol": -2.15}, "initial-state_part_in_r²SCAN_eV": -0.19, "final-state_part_in_r²SCAN_eV": -1.91}], "in_r²SCAN": {"bader_charge_without_and_with_the_hole_e": [-1.51, null], "species'_gain_of_bader_electrons_with_the_hole": 0.21, "correction_for_the_hole's_images_already_included_eV": 2.25}}, {"line": "Si 2p3/2", "atom": "Si2", "which_is": "surface Si bonded to 3 O, and to O of the species", "atoms_like_it_with_itself": 1, "bond_lengths_ang": {"O": [1.62, 1.63, 1.64], "species O": [1.6]}, "height_over_the_clean_face's_outermost_heavy_atom_ang": -1.7, "binding_energy_eV": {"r²SCAN": 108.28, "HSE06": 108.34, "PBEsol": 108.02}, "shifts": [{"from": "the substrate's own line", "eV": {"r²SCAN": -0.58, "HSE06": -0.57, "PBEsol": -0.57}, "initial-state_part_in_r²SCAN_eV": -0.92, "final-state_part_in_r²SCAN_eV": 0.34}], "in_r²SCAN": {"bader_charge_without_and_with_the_hole_e": [3.22, 3.49], "correction_for_the_hole's_images_already_included_eV": 2.16}}, {"line": "O 1s", "atom": "O3", "which_is": "surface O bonded to Si", "atoms_like_it_with_itself": 1, "bond_lengths_ang": {"Si": [1.65]}, "hydrogen_bonds": ["accepted from O, 1.80 Å from the H"], "height_over_the_clean_face's_outermost_heavy_atom_ang": -0.7, "doubt": "Its energy was slow to settle, probably as electrons drifted into a level that the hole pulls down. So every functional's value may include some or all of that transfer, and a measured line may be split, or lie higher. The atom has a moment, so its measured line is split by the hole's spin, and this is only about the mean of those parts.", "binding_energy_eV": {"r²SCAN": null, "HSE06": null, "PBEsol": null}, "why_null": {"HSE06": "Its electrons went on drifting, and so no longer fit the correction for the hole's images, which is r²SCAN's.", "PBEsol": "Its electrons didn't reach self-consistency."}}], "agreement_of_the_functionals": {"shifts_whose_sign_they_agree_on": 3, "shifts_whose_sign_they_disagree_on": 0, "their_mean_span": "0.04 eV, or 4% of the shifts' mean size"}, "clean_face's_top_atoms'_binding_energies_in_r²SCAN_eV": ["O bonded to H and Si, 0.0 Å deep: 537.80", "O bonded to H and Si, 0.4 Å deep: 538.92", "Si bonded to 4 O, 1.7 Å deep: 108.88", "O bonded to 2 Si, 2.8 Å deep: 538.15"], "structure": {"about": "In Å, with z along the outward normal. The atoms with lines are numbered, and the rest of the species and the slab's nearest atoms follow.", "cell_ang": [[12.048, 0.0, 0.0], [-0.184, 12.041, 0.0], [0.0, 0.0, 21.0]], "atoms": ["O1 0.00 0.00 0.00", "Si2 -0.19 -0.94 -1.28", "O3 3.24 -3.10 -0.26", "H 0.78 0.58 0.02", "O -1.75 -1.12 -1.68", "O 0.34 -2.46 -1.02", "O 0.66 -0.32 -2.53", "Si 4.56 -3.08 -1.26", "H 2.08 -4.46 -0.41", "O 2.20 1.67 -0.22", "H -2.28 -0.34 -1.84", "H 3.04 1.44 0.19", "O 5.78 -2.69 -0.25", "O 4.39 -1.88 -2.32", "O 4.76 -4.56 -1.89", "O 1.32 -4.93 -0.80", "Si 1.45 -0.88 -3.81", "H 6.23 -3.39 0.22", "Si 2.19 3.06 -1.07", "Si 0.14 -4.01 -1.41", "O 1.75 -2.46 -3.65", "O 1.10 4.05 -0.44", "O 1.89 2.68 -2.64"]}, "run_times": ["the ground state of a slab in VASP, in PBEsol and then r²SCAN and then HSE06, with its answer to a field (103 atoms): 2,012 s on 16 vCPUs (AMD EPYC).", "a core hole of a slab in VASP, in PBEsol and then r²SCAN and then HSE06, 3 runs (103 atoms): 709 to 1,092 s each on 16 vCPUs (AMD EPYC, Intel Xeon).", "a core hole of a slab in VASP, in r²SCAN and then HSE06 (103 atoms): 2,521 s on 16 vCPUs (AMD EPYC)."]}